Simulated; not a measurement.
{"formula": "RbMoO3(IO3)", "space_group": "Pna2_1", "property": "electric field gradients and quadrupole couplings", "method": {"name": "r²SCAN", "program": "dft", "known_error": "In our tests on 74 crystals, 83 quadrupole couplings of various elements lay typically 10% from the measured ones, and within 25% four times in five, though small ones can be far off."}, "notes": ["The gradients are for atoms at rest. Vzz is the tensor's principal value of largest size. A coupling is the size of eQVzz/h, for the isotope's tabulated quadrupole moment Q (Stone, IAEA, INDC(NDS)-0833, 2021). A site's number counts its element's sites in the structure's order.", "Spin–orbit coupling is left out, which can move the gradients at and beside I. In our tests it moved some heavy elements' by next to nothing, and Bi's in Bi₂Se₃ by over half.", "The remaining notes are on the crystal's structure and ground state.", "The gap in r²SCAN is typically 20 to 30% too narrow, by our tests."], "structure": {"cell": {"a": 7.744, "b": 10.315, "c": 7.38}, "sites": [["Rb", "4a", 0.0198, 0.1193, 0], ["Mo", "4a", 0.0073, 0.4697, 0.2326], ["I", "4a", 0.2219, 0.7407, 0.0678], ["O", "4a", 0.0611, 0.5183, 0.9744], ["O", "4a", 0.0717, 0.1556, 0.5623], ["O", "4a", 0.1319, 0.6516, 0.6687], ["O", "4a", 0.1359, 0.6596, 0.2705], ["O", "4a", 0.2016, 0.3916, 0.2653], ["O", "4a", 0.2193, 0.39, 0.684]], "relaxed_in": "r²SCAN", "starting_structure": "a measured one from the Crystallography Open Database"}, "values": {"sites": {"Rb": {"Vzz_1e21_V_per_m2": 2.33, "asymmetry": 0.75, "isotope": "87Rb", "quadrupole_coupling_size_MHz": 7.51, "highest_NQR_line_MHz": 4.09}, "Mo": {"Vzz_1e21_V_per_m2": 7.95, "asymmetry": 0.36, "isotope": "95Mo", "quadrupole_coupling_size_MHz": 4.23, "highest_NQR_line_MHz": 1.24}, "I": {"Vzz_1e21_V_per_m2": -53.8, "asymmetry": 0.07, "Vzz_axis": "at 60° to its shortest bond (to O)", "isotope": "127I", "quadrupole_coupling_size_MHz": 895, "highest_NQR_line_MHz": 268}, "O1": {"Vzz_1e21_V_per_m2": 4.74, "asymmetry": 0.5, "isotope": "17O", "quadrupole_coupling_size_MHz": 2.94, "highest_NQR_line_MHz": 0.843}, "O2": {"Vzz_1e21_V_per_m2": 13.0, "asymmetry": 0.29, "isotope": "17O", "quadrupole_coupling_size_MHz": 8.04, "highest_NQR_line_MHz": 2.38}, "O3": {"Vzz_1e21_V_per_m2": 3.82, "asymmetry": 0.28, "isotope": "17O", "quadrupole_coupling_size_MHz": 2.37, "highest_NQR_line_MHz": 0.7}, "O4": {"Vzz_1e21_V_per_m2": 14.0, "asymmetry": 0.36, "isotope": "17O", "quadrupole_coupling_size_MHz": 8.64, "highest_NQR_line_MHz": 2.53}, "O5": {"Vzz_1e21_V_per_m2": 3.4, "asymmetry": 0.39, "isotope": "17O", "quadrupole_coupling_size_MHz": 2.11, "highest_NQR_line_MHz": 0.615}, "O6": {"Vzz_1e21_V_per_m2": 15.1, "asymmetry": 0.2, "isotope": "17O", "quadrupole_coupling_size_MHz": 9.36, "highest_NQR_line_MHz": 2.79}}}, "ground_state": {"method": "r²SCAN", "program": "dft", "energy_above_hull_meV_per_atom": 0, "magnetic_order": "none"}, "notes_on_the_results": {"notes": ["Among the atoms of I, Vzz lies along 4 different directions.", "By Löwdin's projections, I's p orbital along the axis of Vzz holds 1.14 electrons, and the two across it 0.84 each on average. These counts move charge from anions to cations, so they compare only between sites with like neighbours, and to about 0.03 electron. In our tests such counts followed large changes of a gradient, but not always those of about 10%."]}, "run_times": {"this_property": ["r²SCAN single point with electric field gradients (36 atoms, 72 k-points): 27 s on 16 vCPUs (AMD EPYC).", "r²SCAN single point (36 atoms, 72 k-points): 30 s on 16 vCPUs (Intel Xeon).", "Together these used 15 vCPU-minutes."]}}